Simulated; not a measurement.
{"formula": "C6H18Cl2CoN18O4", "space_group": "P1", "property": "relaxed structure and formation energy", "method": {"name": "r²SCAN+rVV10", "program": "dft", "known_error": "On molecular and organic crystals with hydrogen in our tests, none with a Hubbard U, it put 14 formation energies 0.1 eV per atom below their measured enthalpies, and made volumes 5% too small, on average. Its competing phases and elements may have used any of our builds. Put on one zero, their energies agreed within 0.13 meV per atom in nine of ten, but about one magnetic run in fifty ended in another state."}, "notes": ["The hull is built from a list of measured and predicted phases of these elements, in the same method. Most of those were relaxed by a learned potential and then loosely by DFT, which in a few left the potential's cell as it was.", "In our tests the cohesive energies of 22 transition metals missed by 0.4 eV per atom on average, and a compound carries its elements' errors in proportion.", "The formation energy leaves out zero-point energy, which matters with so much hydrogen, and in our tests those of compounds rich in N–H bonds lay 0.06 to 0.19 eV per atom below their measured enthalpies.", "The cohesive energy is relative to free atoms, and not to free molecules.", "An organic compound can lie far above the hull and still keep, since its bonds change only over high barriers.", "The groups are judged by their atoms' distances, and leave out bonds to metals.", "A label such as C1 counts that element's sites, in the structure's order.", "Another structure of this formula may hold other molecules, as an isomer does, and then isn't a form of the same compound.", "Without a U, the gap in r²SCAN+rVV10 of a compound with moments on an open d shell can be several times too narrow.", "r²SCAN+rVV10 can choose the wrong magnetic order, or give one to a crystal that really has none."], "caution": "Some of these results are doubtful; see the notes after them.", "structure": {"cell": {"a": 6.112, "b": 8.982, "c": 9.186, "alpha": 119.19, "beta": 90.38, "gamma": 90.92}, "sites": [["Co", "1a", 0, 0, 0], ["C", "1a", 0.0758, 0.3178, 0.0274], ["C", "1a", 0.0804, 0.9829, 0.2807], ["C", "1a", 0.0935, 0.7183, 0.6907], ["C", "1a", 0.3994, 0.324, 0.9336], ["C", "1a", 0.4087, 0.0758, 0.3757], ["C", "1a", 0.4132, 0.6071, 0.6641], ["O", "1a", 0.1243, 0.331, 0.6733], ["O", "1a", 0.7963, 0.1806, 0.662], ["O", "1a", 0.8095, 0.4823, 0.8132], ["O", "1a", 0.8185, 0.3384, 0.5181], ["N", "1a", 0.1576, 0.1635, 0.9618], ["N", "1a", 0.1674, 0.0491, 0.1932], ["N", "1a", 0.176, 0.4959, 0.4082], ["N", "1a", 0.1919, 0.7939, 0.8377], ["N", "1a", 0.1949, 0.5965, 0.0688], ["N", "1a", 0.1947, 0.9399, 0.5126], ["N", "1a", 0.2249, 0.4234, 0.0139], ["N", "1a", 0.2264, 0.5996, 0.5773], ["N", "1a", 0.2275, 0.9967, 0.3972], ["N", "1a", 0.3644, 0.1674, 0.9026], ["N", "1a", 0.378, 0.1064, 0.2519], ["N", "1a", 0.3982, 0.7243, 0.8202], ["N", "1a", 0.7869, 0.2395, 0.1381], ["N", "1a", 0.8141, 0.866, 0.0781], ["N", "1a", 0.8184, 0.918, 0.7905], ["N", "1a", 0.8739, 0.3576, 0.0916], ["N", "1a", 0.8753, 0.9161, 0.2474], ["N", "1a", 0.8873, 0.7536, 0.6636], ["H", "1a", 0.1671, 0.3732, 0.3858], ["H", "1a", 0.2094, 0.0438, 0.6285], ["H", "1a", 0.2114, 0.6148, 0.9682], ["H", "1a", 0.3059, 0.5084, 0.3451], ["H", "1a", 0.3211, 0.6599, 0.151], ["H", "1a", 0.3212, 0.8606, 0.4973], ["H", "1a", 0.5431, 0.3727, 0.9019], ["H", "1a", 0.5505, 0.5259, 0.6069], ["H", "1a", 0.5538, 0.1061, 0.4532], ["H", "1a", 0.6254, 0.2185, 0.1051], ["H", "1a", 0.6514, 0.8892, 0.076], ["H", "1a", 0.6567, 0.9046, 0.8107], ["H", "1a", 0.7982, 0.2909, 0.2645], ["H", "1a", 0.8267, 0.8338, 0.2889], ["H", "1a", 0.8295, 0.0024, 0.7459], ["H", "1a", 0.834, 0.7373, 0.0052], ["H", "1a", 0.8411, 0.4829, 0.1693], ["H", "1a", 0.8417, 0.7224, 0.5446], ["Cl", "1a", 0.599, 0.677, 0.3388], ["Cl", "1a", 0.8879, 0.3333, 0.667]], "relaxed_in": "r²SCAN+rVV10", "before_relaxation": {"source": "a measured one from the Crystallography Open Database", "space_group": "P3", "cell": {"a": 9.413, "c": 6.151}, "sites": [["Co", "1a", 0, 0, 0], ["C", "3d", 0.0667, 0.3912, 0.3974], ["C", "3d", 0.3137, 0.029, 0.0828], ["O", "1b", "1/3", "2/3", 0.1197], ["O", "3d", 0.1936, 0.6739, 0.806], ["N", "3d", 0.0368, 0.2037, 0.1718], ["N", "3d", 0.0984, 0.2726, 0.3767], ["N", "3d", 0.228, 0.1297, 0.7979], ["N", "3d", 0.3484, 0.0943, 0.8812], ["N", "3d", 0.4165, 0.0135, 0.2208], ["N", "3d", 0.488, 0.4164, 0.1806], ["H", "3d", 0.012, 0.616, 0.1714], ["H", "3d", 0.0954, 0.4596, 0.5181], ["H", "3d", 0.2049, 0.0961, 0.6588], ["H", "3d", 0.2668, 0.2386, 0.8017], ["H", "3d", 0.4346, 0.1127, 0.8099], ["H", "3d", 0.503, 0.355, 0.2794], ["Cl", "1b", "1/3", "2/3", 0.8852], ["Cl", "1c", "2/3", "1/3", 0.5942]]}}, "values": {"formation_energy_eV_per_atom": -0.062, "energy_above_hull_meV_per_atom": 431, "cohesive_energy_eV_per_atom": 4.01, "band_gap_eV": 1.46, "gap_is_direct": true, "least_direct_gap_eV": 1.46, "density_g_per_cm3": 2.02, "volume_Å3_per_atom": 8.98, "magnetic_order": "ferromagnetic", "kind_of_order_is_decided_in_this_method": false, "net_moment_μB_per_formula_unit": 1.0, "covalent_groups_of_non_metals_per_formula_unit": {"C2H6N6": 3, "ClO4": 1}, "dimensions_of_bonding": 0, "is_polar": true, "nearest_neighbours_Å": {"N–H": 1.02, "C–H": 1.08, "C–N": 1.31, "O–Cl": 1.45, "Co–N": 1.89, "H–Cl": 2.17}, "neighbours": {"Co": "6 N at 1.89 to 2.32 Å [CoN₆ octahedron, uneven bonds, angles 78 to 96°; 2 more N at 2.83 to 2.86 Å]", "C1, C2 and C3": "3 N at 1.31 to 1.36 Å", "C4, C5 and C6": "1 H at 1.08 Å and 2 N at 1.31 to 1.37 Å (N–C–N 110 to 111°)", "O1, O2, O3 and O4": "1 Cl at 1.45 Å", "N1, N2 and N4": "1 C at 1.31 to 1.32 Å, 1 N at 1.38 to 1.39 Å (C–N–N 108 to 109°) and 1 Co at 1.89 to 2.10 Å", "N3, N5 and N6": "2 H at 1.02 Å (108 to 109° apart) and 1 N at 1.40 Å", "N7, N8 and N9": "2 C at 1.35 to 1.37 Å and 1 N at 1.40 Å", "N10, N11 and N12": "1 C at 1.31 Å and 1 N at 1.38 to 1.39 Å (C–N–N 106 to 107°)", "N13": "2 H at 1.02 Å (108° apart), 1 N at 1.42 Å and 1 Co at 2.32 Å (N–N–Co 105°)", "N14 and N15": "2 H at 1.02 Å (108° apart), 1 N at 1.44 Å and 1 Co at 2.01 to 2.02 Å (N–N–Co 109 to 111°)", "N16, N17 and N18": "1 H at 1.02 Å, 1 C at 1.35 Å and 1 N at 1.42 to 1.44 Å (C–N–N 110 to 113°)", "H1, H2, H3, H10 and H12": "1 N at 1.02 Å, facing 1 N at 2.28 to 2.48 Å (N–H···N 140 to 152°)", "H4, H5, H6, H17 and H18": "1 N at 1.02 Å, facing 1 Cl at 2.26 to 2.36 Å (N–H···Cl 148 to 155°)", "H7, H8 and H9": "1 C at 1.08 Å", "H11": "1 N at 1.02 Å, facing 1 N at 2.50 Å (N–H···N 139°)", "H13, H15 and H16": "1 N at 1.02 Å, facing 1 O at 2.10 to 2.16 Å (N–H···O 164 to 170°)", "H14": "1 N at 1.02 Å, facing 1 Cl at 2.17 Å (N–H···Cl 156°)", "Cl1": "1 H at 2.17 Å", "Cl2": "4 O at 1.45 Å"}, "lowest_mixture_of_other_formulas": [{"formula": "NH4CH2O2N", "space_group": "Ibam", "share_of_atoms": 0.299, "formation_energy_eV_per_atom": -0.731, "structure_is_from": "the Materials Project"}, {"formula": "NH4Cl", "space_group": "P-43m", "share_of_atoms": 0.245, "formation_energy_eV_per_atom": -0.706, "structure_is_from": "the Materials Project"}, {"formula": "N2", "space_group": "P4_2/mnm", "share_of_atoms": 0.231, "formation_energy_eV_per_atom": -0.047, "structure_is_from": "the Materials Project"}, {"formula": "C3H6N6", "space_group": "P2_1/c", "share_of_atoms": 0.102, "formation_energy_eV_per_atom": -0.23}, {"formula": "C", "share_of_atoms": 0.075}, {"formula": "Co3O4", "space_group": "Fd-3m", "share_of_atoms": 0.048, "formation_energy_eV_per_atom": -1.409, "structure_is_from": "the Materials Project"}], "energy_above_that_mixture_meV_per_atom": 431}, "measured": ["The calculation began from the structure of COD 4344806 (Xu et al., Inorganic chemistry, 2015, doi:10.1021/acs.inorgchem.5b02434)."], "notes_on_the_results": {"notes": ["DFT reaches this structure both by itself and after a learned potential has taken the relaxation's first steps. No distortion of lower symmetry was looked for, except any that an order of spins or orbitals brings, so the crystal may be unstable against one.", "Its volume ends 7% smaller than in the measured structure from which it began. The calculation leaves out thermal and zero-point expansion.", "An atom of Co has a shortest bond of 1.89 Å, against 2.06 in the starting structure. So it may have ended in a lower spin state than the real crystal's, and then the structure, moments and gap aren't the real one's.", "The crystal's relaxation began in space group P3 with 49 atoms in the primitive cell, and didn't keep that symmetry.", "The strongest bonds, judged by their lengths, form separate CoC₆N₁₈H₁₈ and ClO₄ groups and single Cl atoms, and the shortest contact between those is O–H at 2.10 Å. Between atoms other than H it is O–N at 2.88 Å.", "The formation energy is relative to ferromagnetic fcc Co (lower in r²SCAN+rVV10 than its usual form), graphite, O₂ molecules, N₂ molecules, H₂ molecules and Cl₂ molecules.", "Another structure of this formula, a measured one (COD 4344806) in space group P3, lies 1 meV per atom above the crystal, which counts as a tie, and has nearly the same volume.", "The magnetic order is undecided, since the orders that were compared may have ended in different structures or states.", "The starting structure's symmetry leaves electrons in a partly filled degenerate level, so strains that split it were tried too, and led to this state.", "The band gap is direct, at the zone-boundary point k = (0, 0.5, 0). Both edges of the gap belong to the majority spin. The conduction bands are as low at the zone-boundary point k = (0.5, −0.5, 0), to within 0.01 eV. Here k is in the reciprocal axes of the conventional cell."]}, "run_times": {"relaxation_and_ground_state": ["The learned potential PET-OMat, first guess at the structure, which DFT may not use (49 atoms): 17 s on 4 vCPUs (AMD EPYC).", "r²SCAN+rVV10 single point, 9 runs (spin-polarised): from 44 s (49 atoms, 48 k-points, light settings) to 94 s (98 atoms, 48 k-points, light settings) on 16 vCPUs (AMD EPYC), summing to 9.9 min.", "r²SCAN+rVV10 relaxation, 6 runs (49 atoms, spin-polarised): from 4.7 min (243 k-points, 2 steps) to 17 min (243 k-points, 10 steps) on 16 vCPUs (AMD EPYC), summing to 73 min.", "r²SCAN+rVV10 single point, 20 runs: from 16 s (49 atoms, 144 k-points, light settings) to 2.3 min (98 atoms, 48 k-points, spin-polarised) on 16 vCPUs, summing to 23 min.", "r²SCAN+rVV10 relaxation, 9 runs (spin-polarised): from 65 s (49 atoms, 24 k-points, 5 steps) to 5.7 min (98 atoms, 24 k-points, 13 steps) on 16 vCPUs (AMD EPYC), summing to 25 min.", "r²SCAN+rVV10 single point with band energies, 2 runs (49 atoms, 96 k-points, spin-polarised): 1.7 min (bands at 62 k-points) and 3.0 min (bands at 117 k-points) on 16 vCPUs.", "Together these used 36 vCPU-hours."]}}